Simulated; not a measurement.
{"formula": "Bi3AsTe3", "space_group": "P2_1/m", "property": "refractive index and optical absorption", "method": {"name": "r²SCAN+rVV10 by independent particles, moved to HSE06's gap, without excitons, local fields, phonons or spin–orbit coupling", "program": "dft", "known_error": "In our test on PbTe, whose gap spin–orbit coupling nearly closes, this method falsely made it a solar cell of 28% efficiency."}, "notes": ["If p, d or f levels of Bi and Te form a band edge, spin–orbit coupling mixes them, which can brighten a weak or forbidden transition, though not one that parity forbids.", "Coordinates of k are in the reciprocal axes of the conventional cell.", "The remaining notes are on the crystal's structure and ground state.", "Without spin–orbit coupling, the gap in r²SCAN+rVV10 of a compound of Pb, Bi or Po can be far wider than the real one, as it is in PbTe and Bi₂Te₃.", "With spin–orbit coupling a gap in r²SCAN+rVV10 is usually too narrow, so it needn't be nearer the real one than the gap without."], "caution": "Some of these results are doubtful; see the notes after them.", "structure": {"cell": {"a": 8.811, "b": 4.335, "c": 12.25, "beta": 90.6}, "sites": [["Bi", "2e", 0.0887, 0.25, 0.372], ["Bi", "2e", 0.1245, 0.25, 0.8703], ["Bi", "2e", 0.6139, 0.25, 0.3596], ["As", "2e", 0.1251, 0.25, 0.6265], ["Te", "2e", 0.1377, 0.25, 0.1291], ["Te", "2e", 0.6235, 0.25, 0.1186], ["Te", "2e", 0.6249, 0.25, 0.6332]], "relaxed_in": "r²SCAN+rVV10", "starting_structure": "a calculated one from the Alexandria database"}, "values": {"refractive_index_at_long_wavelengths": 6.75, "electronic_permittivity": 45.5, "refractive_index_at_589_nm": 3.56, "refractive_index_at_589_nm_by_polarisation": {"at 12° from c": 2.61, "along b": 3.78, "at 13° from a": 4.19}, "birefringence_at_long_wavelengths": 1.518, "birefringence_at_589_nm": 1.583, "abbe_number": null, "onset_of_direct_absorption_at_1_per_μm_eV": 0.64, "onset_above_band_gap_eV": 0.26, "onset_of_direct_absorption_at_10_per_μm_eV": 0.82, "direct_absorption_at_589_nm_per_μm": 110, "efficiency_of_an_ideal_solar_cell_0.5_μm_thick_by_direct_absorption_percent": 7.9}, "ground_state": {"method": "r²SCAN+rVV10", "program": "dft", "energy_above_hull_meV_per_atom": 73, "magnetic_order": "none"}, "notes_on_the_results": {"notes": ["Spin–orbit coupling takes much of HSE06's gap, so this spectrum, which lacks it, may be far from the real one.", "Every transition is moved up by 0.12 eV, which makes the least direct gap 0.50 eV, as in HSE06. The band gap in HSE06 is 0.38 eV, and without phonons nothing is absorbed between the two.", "The transition across r²SCAN+rVV10's least direct gap, at a point near k = (0.09, 0, 0.34), is weak: its Kane energy 2|p|²/m is 0.37 eV, as a mean over polarisations. The first transition at that point whose mean Kane energy is 1 eV or more lies 0.31 eV higher.", "The polarisations' onsets lie close together: their spread, from where one reaches 1 per μm to where all do, is 0.05 eV.", "Up to 8 eV, the mean ε₂, smoothed, has a peak of 75 at 1.2 eV.", "Light of 589 nm lies above the direct gap, so the index there is the real part of a complex one, which we haven't tested and which can change fast with the wavelength. The mean index doesn't rise from 656 nm to 486, where it is 4.49 and 2.46, so it has no Abbe number.", "Sunlight (AM1.5G) offers 67.2 mA/cm² above the band gap of 0.38 eV, of which a film 500 nm thick on a mirror, with no reflection at its front, absorbs 62.4 by direct transitions. With only the radiative loss of a perfect absorber with that gap, a film's efficiency would be 7.9%.", "Spin–orbit coupling, which is left out, leaves little or no band gap, and may move the onsets too. A solar cell's efficiency could be far from this one.", "The onsets share the error of HSE06's gap. In our tests on 27 semiconductors to which it gave under 1 eV, HSE06 missed the measured gap by 0.2 eV on average.", "The remaining notes are on the crystal's structure and ground state.", "The crystal's strongest bonds, judged by their lengths, formed layers before its relaxation, and now form a three-dimensional network."]}, "run_times": {"this_property": ["HSE06 single point with band energies, 4 runs (14 atoms, 30 k-points): from 28 s (bands at 9 k-points) to 43 s (bands at 13 k-points) on 32 vCPUs (AMD EPYC), summing to 2.1 min.", "r²SCAN+rVV10 single point with independent-particle optics, 2 runs (14 atoms, 72 k-points): 22 s (1 k-point for the optics, 19 empty bands) and 47 min (81 empty bands) on 16 vCPUs (AMD EPYC).", "Together these used 14 vCPU-hours."]}}